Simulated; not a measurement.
{"formula": "CsNa2Bi", "space_group": "Pmmn", "property": "relaxed structure and formation energy", "method": {"name": "r²SCAN+rVV10", "program": "dft"}, "notes": ["A learned potential took the relaxation's first steps, and DFT finished it. No distortion of lower symmetry was looked for, except any that an order of spins or orbitals brings, so the crystal may be unstable against one.", "The values with spin–orbit coupling rest on a further run, with no atom moved. All the others leave it out.", "The hull is built from a list of measured and predicted phases of these elements, in the same method. Most of those were relaxed by a learned potential and then loosely by DFT, which in a few left the potential's cell as it was.", "Without spin–orbit coupling, which lowers free atoms of Tl, Pb, Bi and Po, the cohesive energy is too high.", "The formation energy is relative to bcc Cs, bcc Na and rhombohedral Bi.", "Its two gaps alone don't show whether spin–orbit coupling has inverted the bands.", "Without spin–orbit coupling, the gap in r²SCAN+rVV10 of a compound of Pb, Bi or Po can be far wider than the real one, as it is in PbTe and Bi₂Te₃.", "With spin–orbit coupling a gap in r²SCAN+rVV10 is usually too narrow, unless the bands are inverted, so it needn't be nearer the real one than the gap without."], "caution": "Some of these results are doubtful; see the notes after them.", "structure": {"origin_choice": 2, "cell": {"a": 5.469, "b": 7.731, "c": 7.537}, "sites": [["Cs", "2a", 0.25, 0.25, 0.0962], ["Na", "4e", 0.25, 0.0384, 0.61], ["Bi", "2b", 0.25, 0.75, 0.3033]], "relaxed_in": "r²SCAN+rVV10", "before_relaxation": {"source": "a calculated one from the Alexandria database", "space_group": "Pmmn", "origin_choice": 2, "cell": {"a": 5.544, "b": 7.668, "c": 7.994}, "sites": [["Cs", "2a", 0.25, 0.25, 0.0838], ["Na", "4e", 0.25, 0.0349, 0.6021], ["Bi", "2b", 0.25, 0.75, 0.299]]}}, "values": {"formation_energy_eV_per_atom": -0.51, "energy_above_hull_meV_per_atom": 3, "cohesive_energy_eV_per_atom": 1.91, "band_gap_eV": 0.42, "gap_is_direct": false, "least_direct_gap_eV": 0.43, "density_g_per_cm3": 4.04, "volume_Å3_per_atom": 39.83, "magnetic_order": "none", "formation_energy_with_spin_orbit_eV_per_atom": -0.502, "band_gap_with_spin_orbit_eV": 0.1, "least_direct_gap_with_spin_orbit_eV": 0.1, "dimensions_of_bonding": 3, "is_polar": false, "nearest_neighbours_Å": {"Na–Bi": 3.21, "Cs–Na": 4.01}, "neighbours": {"Cs": "8 Na (2 at 4.01, 4 at 4.17 and 2 at 4.20 Å), 4 Bi (2 at 4.07 and 2 at 4.17 Å) and 4 Cs at 4.95 Å", "Na": "3 Bi (1 at 3.21 and 2 at 3.25 Å), 3 Na (2 at 3.25 and 1 at 3.27 Å) and 4 Cs (1 at 4.01, 2 at 4.17 and 1 at 4.20 Å)", "Bi": "6 Na (2 at 3.21 and 4 at 3.25 Å) and 4 Cs (2 at 4.07 and 2 at 4.17 Å)"}, "lowest_mixture_of_other_formulas": [{"formula": "Na3Bi", "space_group": "P6_3/mmc", "share_of_atoms": 0.5, "formation_energy_eV_per_atom": -0.495, "structure_is_from": "the Materials Project"}, {"formula": "Cs2NaBi", "space_group": "P6_3/mmc", "share_of_atoms": 0.5, "formation_energy_eV_per_atom": -0.53, "structure_is_from": "OQMD"}], "energy_above_that_mixture_meV_per_atom": 3}, "notes_on_the_results": {"notes": ["With a gap as narrow as this crystal's, r²SCAN+rVV10 can put the wrong valley lowest, as it does in Ge.", "Another structure of this formula, one built by analogy with a form of CsKNaBi, in space group P-3m1, lies 2 meV per atom above the crystal, which counts as a tie, and its volume is about 4% smaller.", "The relaxed crystal is itself among the listed phases, one from Alexandria.", "No moments survive from a start with parallel spins.", "The band gap is indirect, from the zone-boundary point k = (0, 0, 0.5) to Γ. The least direct gap lies at Γ. Here k is in the reciprocal axes of the conventional cell."], "on_the_method": {"known_error": "On compounds with a large volume per atom in our tests, it missed measured formation enthalpies by 0.06 eV per atom and volumes by 1.7% on average. Its competing phases and elements may have used any of our builds. Put on one zero, their energies agreed within 0.13 meV per atom in nine of ten, but about one magnetic run in fifty ended in another state."}}, "run_times": {"relaxation_and_ground_state": ["The learned potential PET-MAD, first guess at the structure, which DFT may not use (8 atoms): 13 s on 4 vCPUs (Intel Xeon).", "r²SCAN+rVV10 single point, 2 runs (8 atoms): 10 s (48 k-points) and 24 s (45 k-points, spin-polarised) on 4 vCPUs (Intel Xeon).", "r²SCAN+rVV10 relaxation (8 atoms, 54 k-points, 7 steps): 27 s on 4 vCPUs (Intel Xeon).", "r²SCAN+rVV10 relaxation (8 atoms, 128 k-points, 5 steps): 16 s on 16 vCPUs (Intel Xeon).", "r²SCAN+rVV10 single point with band energies (8 atoms, 72 k-points, bands at 103 k-points): 8 s on 16 vCPUs (Intel Xeon).", "r²SCAN+rVV10 single point with band energies (8 atoms, 72 k-points, bands at 11 k-points): 15 s on 4 vCPUs (Intel Xeon).", "r²SCAN+rVV10+SOC single point with band energies, 2 runs (8 atoms, 48 k-points): 11 s (bands at 13 k-points) and 16 s (with a search for the band edges over many further k-points) on 16 vCPUs (Intel Xeon).", "Together these used 20 vCPU-minutes."]}}